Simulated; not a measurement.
{"fragment": "SiCl3CH3", "formula": "SiCH3Cl3", "face": "Ni(111)", "about": "Part of a network of reactions for the thermal atomic layer deposition of Ni on itself. The slab was cut from the crystal at rev-vdW-DF2's lattice (a = 3.497 Å), and is 6.1 Å thick, with its lowest 50% of atoms held. It's a magnet in rev-vdW-DF2, with up to 0.7 μB on an atom, and the learned potentials that proposed its structures take no spin. In rev-vdW-DF2's tests of this slab with Cl, CO and an adatom, a finer k-mesh than the energies' moved an energy of adsorption by up to 0.01 eV (0.8%), a wider cell (where the site was the same) by 0.007 eV (0.4%), and more held layers by 0.01 eV (0.6%), where the percentages are of those energies' mean size. r²SCAN+rVV10 makes the clean slab a stronger magnet than rev-vdW-DF2 does (0.81 μB an atom against 0.65), and can stand apart on it: counted from CH₄ and H₂, it puts a C atom 0.48 eV higher, against at most 0.13 on the pure metals without spin.", "method": "Plane-wave PAW DFT. rev-vdW-DF2 made the structures and vibrations, from starts that learned potentials proposed, and r²SCAN+rVV10, optB88-vdW and RPBE are single points on those structures. optB88-vdW is close kin to rev-vdW-DF2, so their agreement shows little, and RPBE has no dispersion, so it binds large fragments too weakly. A star marks what is adsorbed. Each fragment is alone in its cell on a clean face, where a film that grows is crowded and rough. Energies are electronic, with no zero-point energy unless they say so. The slab is Ni64, with its lowest 32 atoms held, in a cell of 0.85 nm² by 25 Å, with a dipole correction. Its k-mesh is 2×2 shifted for structures and 3×3 shifted for energies, which are extrapolated from a Gaussian smearing of 0.2 eV. Each energy had a search for lower electronic states. rev-vdW-DF2's also tested for a magnet, and the other methods have spin only where it found one. Free molecules and solids were relaxed in rev-vdW-DF2 too, in cells and meshes of their own, and each method has one cutoff for them and the slab. Atoms count as bonded within 1.22 times the sum of their covalent radii plus 0.1 Å, and hollows of different stacking aren't told apart. Wavenumbers are with the slab held still, so by the reduced mass the stretch of a bond to one of its atoms is too low, by up to about half where that atom is much the lighter.", "search": "The learned potential PET-MAD relaxed 112 starts, which were made by bringing the free molecule down onto the face, so a form that lies behind a barrier isn't among them. It then tried 96 changes to the lowest. Another learned potential relaxed 144 more starts. DFT relaxed 5 of the proposed structures.", "known_errors": ["Against 9 binding energies of H, O and small molecules on Ru, Rh and Ir, derived from measurements, the mean absolute error was 0.33 eV (29% of the mean size) in rev-vdW-DF2, 0.49 (43%) in r²SCAN+rVV10, 0.33 (29%) in optB88-vdW and 0.29 (25%) in RPBE. In rev-vdW-DF2, all of them were too strong. RPBE's error is mostly that of NH₃ and two alkanes, which it binds too weakly or not at all. In rev-vdW-DF2, 7 differences between them of over 0.2 eV (0.61 on average) were 25% off, and 100% had the right sign. So rev-vdW-DF2 missed our pass mark (0.2 eV and 25%, with differences under 50% off and 85% right in sign). Trends between faces are barely tested. No measured case had a halogen, a precursor or a large ligand, or was on Mo or a compound.", "A random 75 early fragments were searched again, about three times as hard and from another seed. In rev-vdW-DF2 that found a state over 0.1 eV lower (3% of a mean formation energy) in 6 of them, by at most 0.8 eV. The larger ones among them had had about 50 to 65 starts on PET-MAD, where later ones have 112."], "adsorption_energy_eV": {"reaction": "SiCl3CH3(g) → SiCl3CH3*", "rev-vdW-DF2": -0.48, "r²SCAN+rVV10": -0.62, "optB88-vdW": -0.61, "RPBE": 0.37, "range": "0.99 eV, 190% of their mean size (0.14 eV without RPBE)", "signs": "differ, but only by RPBE's"}, "formation_energy_eV": {"reaction": "CH4(g) + SiH4(g) + 3 HCl(g) → SiCl3CH3* + 4 H2(g)", "rev-vdW-DF2": -2.86, "r²SCAN+rVV10": -3.11, "optB88-vdW": -3.06, "RPBE": -1.59, "range": "1.52 eV, 57% of their mean size (0.25 eV without RPBE)", "signs": "agree"}, "desorption": {"about": "Whole, by detailed balance with an ideal gas, assuming that every collision sticks with no barrier, on 15 sites a nm². It may react sooner. The adsorbate's atoms vibrate harmonically on a rigid slab, with imaginary modes and those under 50 cm⁻¹ raised to that, which understates the entropy of what is loosely bound.", "°C": [200, 300, 400], "rev-vdW-DF2_zero_point_change_on_adsorbing_eV": 0.01, "free_energy_of_adsorption_at_10_Pa_eV": {"rev-vdW-DF2": [0.72, 0.95, 1.18], "r²SCAN+rVV10": [0.58, 0.81, 1.05], "optB88-vdW": [0.59, 0.83, 1.06]}, "log10_rate_constant_per_s": {"rev-vdW-DF2": [11.4, 12.1, 12.6], "r²SCAN+rVV10": [10.0, 10.9, 11.6], "optB88-vdW": [10.1, 11.0, 11.7], "range": [1.4, 1.2, 1.0]}, "unbound_at_this_structure_or_too_weakly_bound_for_a_rate_in": ["RPBE"]}, "in_rev-vdW-DF2": {"bonded": "no bond to the slab", "bonds_to_the_slab_Å": "none, and the nearest contact is 2.68 Å", "own_bonds_Å": {"C1–H2": 1.1, "C1–H3": 1.1, "C1–H4": 1.1, "C1–Si5": 1.84, "Si5–Cl6": 2.07, "Si5–Cl7": 2.05, "Si5–Cl8": 2.06}, "bader_charge_e": -0.02, "bader_charges_e": {"C1": -0.77, "H2": 0.05, "H3": 0.05, "H4": 0.04, "Si5": 2.81, "Cl6": -0.74, "Cl7": -0.73, "Cl8": -0.74}, "work_function_eV": {"clean": 5.33, "with_it": 4.82}, "moment_of_the_cell_μB": {"clean": 41.45, "with_it": 41.33}, "largest_move_of_a_slab_atom_Å": 0.04, "wavenumbers_cm-1": "17 20 23 32 36 49 148 151 156 207 209 216 415 513 552 738 787 788 1243 1381 1387 2903 2998 3036", "poses_and_their_eV_above_it_on_the_structures_mesh": [["no bond to the slab", 0.0], ["no bond to the slab", 0.04]], "structure_Å": "C1 0.00 0.00 3.65; H2 0.09 1.01 4.09; H3 -0.82 -0.54 4.15; H4 -0.25 0.10 2.58; Si5 1.59 -0.92 3.85; Cl6 3.14 0.07 2.90; Cl7 2.10 -1.14 5.82; Cl8 1.47 -2.80 3.01"}, "run_times": ["a search for a fragment's poses with the learned potential PET-MAD (72 atoms): 569 s on 16 vCPUs (AMD EPYC).", "relaxations with a learned potential, and not DFT (72 atoms): 15 s on one shared H100.", "rev-vdW-DF2 relaxation of a slab, 6 runs (64 to 72 atoms): 78 to 1,018 s each on 16 vCPUs (AMD EPYC, Intel Xeon).", "rev-vdW-DF2 single point on a slab, with a search for lower electronic states, 3 runs (64 to 72 atoms): 123 to 237 s each on 16 vCPUs (AMD EPYC).", "r²SCAN+rVV10 single point on a slab, with a search for lower electronic states, 2 runs (64 to 72 atoms): 586 to 859 s each on 16 vCPUs (AMD EPYC).", "optB88-vdW single point on a slab, with a search for lower electronic states, 2 runs (64 to 72 atoms): 170 to 463 s each on 16 vCPUs (AMD EPYC, Intel Xeon).", "RPBE single point on a slab, with a search for lower electronic states, 2 runs (64 to 72 atoms): 187 to 518 s each on 16 vCPUs (Intel Xeon).", "rev-vdW-DF2 force constants of an adsorbate by finite differences in the DFT code, 2 runs (72 atoms): 785 to 1,375 s each on 16 vCPUs (AMD EPYC, Intel Xeon)."]}